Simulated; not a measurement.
{"formula": "HfBe2", "space_group": "P6/mmm", "property": "Bader charges", "method": {"name": "r²SCAN, with Bader's analysis of the density", "program": "our DFT code", "known_error": "In our tests on over 100 crystals, our DFT code's and VASP's mean charges of an element differed by 0.01 e in the median, and by about 0.3 e at most, in perchlorates, where our DFT code's match a calculation with all the electrons."}, "notes": ["A Bader charge is not an oxidation state: in a salt it's usually smaller, and in an alloy it also counts how the atoms share the space.", "Our own script averages the atoms' charges, and gives any maximum of the density on a bond between two like atoms of a non-metal or metalloid to those atoms.", "Electrons between the atoms, as in an electride, count as an atom's unless the density has a maximum there.", "The values leave out spin–orbit coupling."], "caution": "Some of these results are doubtful; see the notes after them.", "structure": {"cell": {"a": 3.778, "c": 3.17}, "sites": [["Hf", "1a", 0, 0, 0], ["Be", "2d", "1/3", "2/3", 0.5]], "relaxed_in": "r²SCAN", "starting_structure": "a calculated one from the Materials Project"}, "values": {"mean_charges_e": {"Hf": 1.31, "Be": null}, "mean_basin_volumes_Å3": {"Hf": 15.2, "Be": 7.5}, "electrons_outside_the_atoms_per_formula_unit": null}, "ground_state": {"method": "r²SCAN", "program": "our DFT code", "energy_above_hull_meV_per_atom": 3, "magnetic_order": "none"}, "notes_on_the_results": {"notes": ["The density has maxima away from the nuclei, whose 2.09 electrons per formula unit belong to no atom.", "Some are so faint that a small change of the density could remove them. Be has +0.39 e with them and about −0.65 without, so its charge is not settled.", "The basins leave out 23% of the cell, where the density is under 0.001 electrons per bohr³ or belongs to no atom."]}, "run_times": {"this_property": ["Our DFT code, r²SCAN single point with Bader charges (3 atoms, 6,300 k-points): 14 s on 4 vCPUs (AMD EPYC)."]}}